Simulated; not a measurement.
{"formula": "CoAs3", "space_group": "Im-3", "property": "the thermal expansion, the Grüneisen parameter, and the volume and bulk modulus when warm", "method": {"name": "quasi-harmonic phonons, starting from the crystal as relaxed in r²SCAN", "program": "The DFT code; the learned potential PET-OMAD; the learned potential PET-MAD; the learned potential PET-OMat", "settings": {"functional": "r2SCAN", "axes": false}, "run_in": "r²SCAN", "by_quantity": ["bulk modulus: r²SCAN, Reuss's bound at 300 K", "Grüneisen parameter, linear thermal expansion: r²SCAN, quasi-harmonic to first order, at 300 K", "heat capacity: r²SCAN, quasi-harmonic to first order, at constant pressure, with the electrons' part, if any, at 300 K", "mean linear thermal expansion: r²SCAN, quasi-harmonic to first order"], "in_general": "Phonons at a few wavevectors are calculated with the crystal pulled and pushed, after relaxing it in the chosen functional. Grüneisen's relation gives the expansion, at the volume of 0 K. Further anharmonicity and magnetic disorder are left out. For 50 simple crystals at 300 K, PBEsol and r²SCAN were typically 5–10% off measurement, and one time in ten a quarter off (Adachi, 2009; Corruccini and Gniewek, 1961; others). The DFT code gives the forces and stresses. Our own scripts take the compliance and the phonons by finite differences, and sum over the modes. Learned potentials, on structures that they relaxed, usually guide the choice of wavevectors and swelling.", "caveats": ["Learned potentials only chose its wavevectors and screened its stability.", "This first-order formula was chosen here over the full quasi-harmonic one because it matched measured expansions better, and this crystal may have been among those compared."]}, "structure": {"cell": {"a": 8.201}, "sites": [["Co", "8c", 0.25, 0.25, 0.25], ["As", "24g", 0, 0.1507, 0.3418]], "relaxed_in": "r²SCAN", "starting_structure": "a measured one from the Crystallography Open Database"}, "values": {"mean_linear_thermal_expansion_at_300_K_by_r²SCAN_in_10⁻⁶/K": 7.8, "mean_linear_thermal_expansion_from_300_to_1000_K_by_r²SCAN_in_10⁻⁶/K": 8.4, "mean_Grüneisen_parameter_at_300_K_by_r²SCAN": 1.3, "thermal_pressure_coefficient_at_300_K_by_r²SCAN_in_MPa/K": 2.83, "Reuss_bulk_modulus_at_300_K_by_r²SCAN_in_GPa": "119.4 (and 123.7 at 0 K without vibrations)", "heat_capacity_at_constant_pressure_at_300_K_by_r²SCAN_in_J/(K·mol_of_atoms)": 22.9, "volume_at_300_K_with_vibrations_by_r²SCAN_in_Å³_per_atom": "17.38 (and 17.23 without them)", "mean_linear_thermal_expansion_at_300_K_in_the_full_quasi-harmonic_approximation_by_r²SCAN_in_10⁻⁶/K": 8.0, "share_of_the_positive_part_of_the_expansion_at_300_K_that_modes_with_a_negative_Grüneisen_parameter_cancel_by_r²SCAN_in_%": 0}, "notes_on_the_results": {"notes": ["Thermal expansion, quasi-harmonic to first order, in the DFT code with r²SCAN. The phonons are frozen waves at one special wavevector, in a supercell of 32 atoms, with the crystal pulled and pushed by up to 0.8%. The wavevectors were chosen by the learned potentials PET-OMAD and PET-MAD, which give 7.2 and 8.1 × 10⁻⁶/K for the mean coefficient, on structures that the potentials relaxed and DFT didn't. In our tests such a set typically missed a denser one's mean coefficient by 1%, and one time in ten by 4%.", "At 300 K the mean linear coefficient is 7.8 × 10⁻⁶/K. The mean coefficient is 3.8 at 100 K, 6.8 at 200 K, 8.2 at 400 K, 8.3 at 500 K, 8.5 at 700 K, 8.6 at 1000 K and 8.6 at 1300 K, and averages 8.4 from 300 to 1000 K. The modes and the stiffness are kept as at 0 K, so a real crystal's coefficient usually rises further when hot.", "At 300 K the coefficient is the mean Grüneisen parameter, 1.30, times the heat capacity, 2.18 J/(K cm³), over three times the bulk modulus, 121.6 GPa by Reuss's bound, all at the volume that zero-point motion gives at 0 K. The first two multiply to the thermal pressure coefficient, by which the pressure rises at fixed volume: 2.83 MPa/K. The full quasi-harmonic approximation, which lets the crystal soften as it swells and here, as a simplification, takes each frequency as a straight line in the strain, gives 8.0 × 10⁻⁶/K, which is no surer.", "The lowest third of the modes, at 135 cm⁻¹ on average and with 89% of their kinetic energy on As, have a Grüneisen parameter of 0.87, and add 1.8 × 10⁻⁶/K to the mean coefficient. For the middle third (215 cm⁻¹, 89% on As) those are 1.37 and 2.7, and for the highest (295 cm⁻¹, 53% on Co) 1.73 and 3.2. In our test, a finer set of wavevectors typically moved such a parameter by under 0.1, but by up to 0.4, and a frequency by up to 6%. No mode at these wavevectors has a negative Grüneisen parameter.", "Zero-point motion changes the static crystal's volume by +0.44%, and warming to 300 K by a further +0.43%, which makes 17.38 Å³ per atom. That takes the bulk modulus from the static crystal's 123.7 GPa to 119.4. The heat capacity at 300 K is 22.7 J/(K·mol of atoms) at constant volume, and 22.9 at constant pressure.", "The calculated modes' frequencies follow, in cm⁻¹ at the volume of 0 K, with each one's Grüneisen parameter under an even pressure in brackets. At N: 88 (0.61), 90 (0.74), 94 (0.65), 109 (0.90), 114 (0.14), 126 (0.93), 131 (0.51), 131 (1.29), 133 (0.61), 150 (0.64), 157 (0.86), 161 (0.95), 164 (1.60), 169 (1.16), 173 (1.58), 177 (0.78), 181 (1.24), 184 (1.17), 188 (1.38), 197 (0.99), 205 (1.41), 207 (1.10), 207 (1.18), 208 (1.50), 208 (1.52), 215 (1.39), 221 (1.43), 224 (1.40), 242 (1.51), 248 (1.53), 248 (1.62), 251 (1.50), 259 (1.65), 262 (1.65), 267 (1.57), 267 (1.46), 291 (1.80), 295 (1.57), 298 (1.67), 298 (1.65), 300 (1.87), 301 (1.85), 303 (1.74), 310 (1.74), 311 (1.96), 316 (1.85), 319 (1.77), 325 (1.85).", "In DFT the crystal is stable at the wavevectors that were calculated, near the volume that zero-point motion gives it, and hasn't been tested elsewhere. The electrons are smeared by 0.25 eV, which can hide an instability that comes from states near the Fermi level. The crystal is stable throughout the zone in the learned potentials PET-OMAD, PET-MAD and PET-OMat, on structures that the potentials relaxed and DFT didn't. Left out are defects, melting and other changes of phase, and any anharmonicity beyond the modes' shift with strain."], "on_the_method": {"caveats": ["The wavevectors were chosen by the learned potentials PET-OMAD and PET-MAD, which give 7.2 and 8.1 × 10⁻⁶/K for the mean coefficient, on structures that the potentials relaxed and DFT didn't. In our tests such a set typically missed a denser one's mean coefficient by 1%, and one time in ten by 4%.", "For the middle third (215 cm⁻¹, 89% on As) those are 1.37 and 2.7, and for the highest (295 cm⁻¹, 53% on Co) 1.73 and 3.2. In our test, a finer set of wavevectors typically moved such a parameter by under 0.1, but by up to 0.4, and a frequency by up to 6%."]}}, "run_times": {"this_calculation": ["The learned potential PET-OMAD, relaxation, and quasi-harmonic phonons in supercells (16-atom unit cell): 1.8 min on 4 vCPUs (AMD EPYC).", "The learned potential PET-MAD, relaxation, and quasi-harmonic phonons in supercells (16-atom unit cell): 1.8 min on 4 vCPUs (AMD EPYC).", "The learned potential PET-OMat, relaxation, and quasi-harmonic phonons in supercells (16-atom unit cell): 1.7 min on 4 vCPUs (AMD EPYC).", "r²SCAN single point, 10 runs (16 atoms, 6×6×6 k-mesh): 13 to 16 s each on 4 vCPUs (AMD EPYC), summing to 2.5 min.", "r²SCAN single point, 26 runs (32 atoms, 60 k-points): 79 s to 2.7 min each on 16 vCPUs, summing to 49 min.", "Together these used 14 vCPU-hours."]}}